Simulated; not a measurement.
{"formula": "Y5Ru4Zn", "space_group": "P4/mmm", "property": "orbital make-up of the electronic states", "method": {"name": "r²SCAN, with Löwdin's projections of the states", "program": "our DFT code", "known_error": "In our tests on 61 crystals, our DFT code and VASP agreed within 0.05 eV on a centre and 1 point on a share nine times in ten, but another choice of orbitals often changes a share by 10 to 60% of itself, and typically moves a centre by 0.1 eV, or by 0.3 for an early metal's d and 0.7 for a metal's p."}, "notes": ["Our DFT code projects the states on free atoms' orbitals, made orthogonal by Löwdin's method, and our own script averages over energy, so counts and shares are approximate.", "A shell's centre is the mean energy of the middle 80% of its filled states, over all its element's atoms, and its marks are the means around their 10% and 90% points. Its count includes its share of the bonds, so a formally empty shell has one too.", "In our tests against measurement (in arXiv:1505.05245 and arXiv:2007.11150), r²SCAN put the d states of Zn and Cd 1.6 to 3.2 eV too high.", "Energies are from the Fermi level, and states are counted down to −12 eV, or −17 for Y 4d and Zn 3d. A shell may have gaps between its marks, so its centre is a mean and needn't be a level. Weight in a distant band can pull a mark far out, and the centre too.", "Densities of states are of both spins, and are converged to about 5%, except beside narrow peaks and in dips. Those at the Fermi level are averaged over about 0.1 eV, so beside a steep edge they take in its tail.", "The rest of the states lies in shells that aren't named, such as most elements' outer s, or in no orbital, as between the atoms. Most metals' empty p shells aren't projected on, so their neighbours' counts and shares take in part of that weight.", "The d shell of Y is wide enough to take in part of the neighbours' states, so its weight in the filled states and at the Fermi level can be too high."], "values": {"filled_shells": {"Y 4d": {"electrons_per_atom": 2.1, "centre_eV": -1.81, "lower_mark_eV": -3.3, "upper_mark_eV": -0.5}, "Ru 4d": {"electrons_per_atom": 7.5, "centre_eV": -1.52, "lower_mark_eV": -2.6, "upper_mark_eV": -0.6}, "Zn 3d": {"electrons_per_atom": 9.9, "centre_eV": -7.32, "lower_mark_eV": -7.4, "upper_mark_eV": -7.2}}, "states_at_the_fermi_level_per_eV_per_atom": 0.66, "mean_states_per_eV_per_atom_in_ranges_from_the_fermi_level": {"−1.5 to 0 eV": 1.42, "−0.3 to 0 eV": 0.67, "0 to 0.3 eV": 0.61, "0 to 1.5 eV": 0.42}, "shares_at_the_fermi_level_percent": {"Y 4d": 38, "Ru 4d": 35, "the rest": 27}, "states_at_the_fermi_level_per_eV_per_atom_of_its_element": {"Y 4d": 0.51, "Ru 4d": 0.58, "Zn 3d": 0.014}}, "structure": {"cell": {"a": 3.415, "c": 17.319}, "sites": [["Y", "1a", 0, 0, 0], ["Y", "2g", 0, 0, 0.1943], ["Y", "2g", 0, 0, 0.3879], ["Ru", "2h", 0.5, 0.5, 0.0981], ["Ru", "2h", 0.5, 0.5, 0.2961], ["Zn", "1d", 0.5, 0.5, 0.5]], "relaxed_in": "r²SCAN", "starting_structure": "a calculated one from the Alexandria database"}, "ground_state": {"method": "r²SCAN", "program": "our DFT code", "energy_above_hull_meV_per_atom": 16, "magnetic_order": "none"}, "notes_on_the_results": {"notes": ["Within 1.5 eV of the Fermi level the density of states, per eV and atom and averaged over about 0.1 eV, is highest (2.24) at the lower end of that range. Within 1.5 eV of the Fermi level it is lowest (0.28) at +0.90 eV."]}, "run_times": {"this_property": ["Our DFT code, r²SCAN single point with density of states (10 atoms, 300 k-points, 1,444-point k-mesh for the density of states): 21 s on 16 vCPUs (AMD EPYC)."]}}